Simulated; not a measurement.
{"what": "Modifying a surface, as before an etch: added H, on bare Cu(110)", "coverage": "1 H atom in the cell, which is 1.4 per nm², or 1/8 for each (1×1) cell of the unreconstructed face", "series": "The coverage changes, through 1, 2, 4, 6, 8, 12 and 16 in the cell.", "method": "Plane-wave PAW DFT in our DFT code, with a smooth cutoff centred on 570 eV, a Γ-centred 3×5 mesh, a dipole correction, and Gaussian smearing of 0.2 eV, extrapolated to zero. Slabs and gases were relaxed in r²SCAN+rVV10. RPBE and rev-vdW-DF2 are single points on the r²SCAN+rVV10 structures and lattice, and of those only rev-vdW-DF2 has dispersion. The cell keeps the untreated lattice, so a modified layer can be strained. Energies have no zero-point, thermal or spin–orbit terms, and none is a barrier. Each slab's energy had a search for lower electronic states, spin-polarised ones included. Each gas is the lowest of a few shapes, in each functional's own lowest spin, which needn't be the measured ground state.", "starting_surface": "Cu₆₄, over 71.7 Å². The slab was cut from the bulk crystal, with 8 atomic layers. The lowest 3 are held at the bulk's places.", "search": "Basin hopping with short anneals, on the learned potentials PET-MAD-XS and PET-MAD-S (1.6), which have no spin, tried 6,790 structures, with the added atoms on the surface, in its bonds and beneath it. The lowest structures with other added elements were also tried here, first on a learned potential. The surface's own atoms could move, but none was added or lost. A structure didn't count if a molecule had come off (but for a hydride that hydrogen bonds hold), if two like added atoms had bonded, if one lay among the held atoms, or if it stood over 6 Å above the starting top. DFT calculated 9 of them and relaxed 4, with PET-MAD-S choosing the optimiser's steps. DFT ranked them without spin, apart from the few that had a search for lower states. The lowest in this cell needn't be the real surface's form, nor one that it can reach.", "known_errors": "This kind's check against measurements passed for structures, and missed for energies and levels. In r²SCAN+rVV10, 25 bond lengths of adatoms on metals, Si and Ge were off by a mean 1.3% (0.03 Å), and the commonest site was right in all 30 layers, though for I on Ni(100) the lowest structure was a rebuilt one, and not the measured overlayer. It overbound H, O, Cl and I on metals by a mean 12% of the bond to the free atom (0.41 eV in 14 cases, against a mark of 8%), and by 28% in the four with a halogen. On those 14, rev-vdW-DF2 erred by 12% and RPBE by 5%. They take the lowest calculated coverage, which can be below the measured one. In r²SCAN+rVV10, eight changes of a work function, ionisation energy or electron affinity were off by a mean 38% (0.51 eV, against a mark of 25%), and 11 of 12 measured signs were right. The largest error was 87% (2.6 eV), for O on diamond, where the search found a rebuilt layer that the real surface needn't have. Against nine measured enthalpies of reactions among main-group gases, the bare electronic energies were off by a mean 2% (0.16 eV) in r²SCAN+rVV10, 8% in RPBE, 5% in rev-vdW-DF2 and 2% in HSE06. Against four of tungsten's fluorides, which also lack spin–orbit coupling, r²SCAN+rVV10 overbound by a mean 7% (0.9 eV). Removal energies haven't been checked against measurements, and aren't etch rates. They can jump by several eV between coverages, with how well the hole heals. Of about 1,600 whose remaining atoms another calculation also reached, a fifth were over 10% lower with the rest in its lowest known form. RPBE's removal energies can be far below the others'. In one test each on Si, TiN and HfO₂, relaxing the slabs in RPBE at its own volume raised them by 1, 5 and 19% (up to 0.65 eV), which closed under a fifth of that difference. A second search, twice as hard and from another seed, ended over 0.05 eV a cell above or below the first in 3 of 78 plain overlayers, and in 33 of 76 rebuilt layers. Those 33 differed by a median 3% of the mean reaction energy (0.04 eV), and four by over 10%. On the same structures and one k-point, VASP differed from our DFT code by a mean 0.7% in both 173 reaction energies (0.01 eV) and 100 removal energies (0.03 eV).", "lowest_structure_in_r²SCAN+rVV10": "The added atoms lie on the surface, and break none of its back bonds.", "reaction_energies_eV (negative is downhill)": [{"reaction": "1/2 H₂(g) → H(surface)", "mean_from_the_starting_surface": {"r²SCAN+rVV10": -0.3, "RPBE": 0.02, "rev-vdW-DF2": -0.13}, "methods_on_its_sign": "too near zero to tell"}, {"reaction": "H(g) → H(surface)", "mean_from_the_starting_surface": {"r²SCAN+rVV10": -2.63, "RPBE": -2.27, "rev-vdW-DF2": -2.56}, "methods_on_its_sign": "they agree"}], "taking_off_an_atom": {"about": "The energy to take one atom of the surface into the gas, alone or with ligands from within 5 Å. PET-MAD-S ranked up to 12 unlike atoms that have enough within that reach, mostly with only their own and the nearest others, and DFT relaxed what the easiest of those left behind. That had no further search, so each value is an upper bound on its reaction's energy in this cell. A lone atom was taken from a modified site. Bonds and moves are net changes, since a like atom can drop into the hole. Only these products were tried.", "from_this_surface": [{"leaves_as": "Cu(g)", "its_unpaired_electrons_in_r²SCAN+rVV10": 1, "energy_eV": {"r²SCAN+rVV10": 4.51, "RPBE": 3.27, "rev-vdW-DF2": 3.91}, "methods_on_the_sign": "they agree", "bonds_cut": {"Cu–Cu": 7, "Cu–H": 1}, "net_bonds_gained_by_the_rest": {"Cu–H": 2}, "atoms_tried": 2, "largest_move_of_the_rest_Å": 1.45}, {"leaves_as": "CuH(g)", "its_unpaired_electrons_in_r²SCAN+rVV10": 0, "energy_eV": {"r²SCAN+rVV10": 4.16, "RPBE": 2.75, "rev-vdW-DF2": 3.43}, "methods_on_the_sign": "they agree", "bonds_cut": {"Cu–Cu": 7, "Cu–H": 2}, "its_ligands": "It had 1 of its 1 ligand already.", "atoms_tried": 10, "largest_move_of_the_rest_Å": 0.11}], "from_the_starting_surface": [{"leaves_as": "Cu(g)", "its_unpaired_electrons_in_r²SCAN+rVV10": 1, "energy_eV": {"r²SCAN+rVV10": 4.51, "RPBE": 3.31, "rev-vdW-DF2": 3.91}, "methods_on_the_sign": "they agree", "bonds_cut": {"Cu–Cu": 7}, "atoms_tried": 3, "largest_move_of_the_rest_Å": 0.06}]}, "the_modified_layer": {"about": "All in r²SCAN+rVV10, as means over each group. For the surface's own atoms, two numbers are the values before and after the modification. Bonds are judged by distance. A back bond joins two of the starting surface's atoms, other than H and terminal groups, and counts as broken once it's 25% longer or another atom has gone into it. ICOHP (more negative for a stronger covalent bond, and not a bond energy) and the bond order ICOBI come from our DFT code's own, still provisional projection, and compare only between bonds of the same elements. Bader's charges are left out where their basins are in doubt. Löwdin's depend on the projection, and show only trends.", "added_atoms": [{"atoms": "1 H, bonded to 3 Cu", "height_over_those_Å": 0.9, "Bader_charge_e": -0.3, "Löwdin_charge_e": -0.38, "H–Cu": {"length_Å": 1.735, "range_Å": [1.69, 1.82], "ICOHP_eV": -1.27, "ICOBI": 0.17}}], "lowest_and_highest_added_atom_over_the_starting_top_Å": [0.57, 0.57], "mean_distance_to_the_nearest_like_added_atom_Å": {"H": 7.12}, "the_surface's_atoms": [{"atoms": "3 Cu, bonded to 1 H of the added atoms", "rise_Å": 0.04, "Bader_charge_e": [-0.01, 0.1], "change_of_Löwdin_charge_e": 0.13, "back_bonds_an_atom": {"before": 8.3, "kept": 8.3}, "kept_back_bonds": {"to": "Cu", "length_Å": [2.49, 2.507], "ICOHP_eV": [-0.89, -0.81], "ICOBI": [0.129, 0.117]}}], "broken_back_bonds_in_the_cell": 0}, "levels_eV": {"work_function_before_and_after": {"r²SCAN+rVV10": [4.54, 4.53], "RPBE": [4.3, 4.29], "rev-vdW-DF2": [4.73, 4.72]}, "its_change": {"r²SCAN+rVV10": -0.01, "RPBE": -0.01, "rev-vdW-DF2": -0.01}}, "other_structures": {"others_that_r²SCAN+rVV10_relaxed_to_within_0.01_to_0.2_eV_a_cell": 2, "some_with_other_sites_or_bonds (which needn't be the next lowest)": [{"r²SCAN+rVV10_energy_above_this_one_eV_a_cell": 0.01, "added_atoms": "1 H bonded to 2 Cu. Broken bonds of the surface's own: 0."}, {"r²SCAN+rVV10_energy_above_this_one_eV_a_cell": 0.54, "added_atoms": "1 H bonded to 3 Cu. Broken bonds of the surface's own: 6. New ones: 4."}]}, "structure": {"about": "Relaxed in r²SCAN+rVV10, in Cartesian Å, and without its 32 deepest atoms.", "cell": [[10.07, 0.0, 0.0], [0.0, 7.121, 0.0], [0.0, 0.0, 28.0]], "added": ["H 1.26 6.17 11.29"], "others": ["Cu 10.06 0.03 10.75", "Cu 2.53 0.03 10.75", "Cu 10.06 3.50 10.73", "Cu 2.53 3.50 10.73", "Cu 7.55 3.54 10.72", "Cu 5.04 3.54 10.72", "Cu 5.04 7.12 10.72", "Cu 7.55 7.12 10.71", "Cu 1.26 5.33 9.67", "Cu 6.30 5.33 9.59", "Cu 8.80 5.33 9.58", "Cu 3.79 5.33 9.58", "Cu 8.81 1.76 9.58", "Cu 3.78 1.76 9.58", "Cu 6.30 1.78 9.58", "Cu 1.26 1.79 9.54", "Cu 0.00 3.58 8.28", "Cu 2.52 3.58 8.28", "Cu 5.03 7.11 8.27", "Cu 7.55 7.11 8.27", "Cu 10.07 7.12 8.27", "Cu 2.52 7.12 8.27", "Cu 7.55 3.55 8.27", "Cu 5.04 3.55 8.27", "Cu 1.26 5.35 7.07", "Cu 6.29 5.34 7.04", "Cu 8.82 1.78 7.04", "Cu 3.77 1.78 7.04", "Cu 6.29 1.77 7.03", "Cu 8.81 5.34 7.03", "Cu 3.78 5.34 7.03", "Cu 1.26 1.78 7.03"]}, "run_times": ["r²SCAN+rVV10 relaxation of the starting surface in our DFT code, with other functionals' single points (64 atoms): 1,625 s on 16 vCPUs (AMD EPYC).", "r²SCAN+rVV10 relaxations of a gas in our DFT code, with other functionals' single points, 4 runs (1 to 2 atoms): 29 to 164 s each on 8 vCPUs (AMD EPYC).", "relaxations with the treatment undone, on the learned potential PET-MAD-S (1.6): 94 s on 32 vCPUs (Intel Xeon).", "r²SCAN+rVV10 relaxations of the surfaces that products leave behind, in our DFT code, with other functionals' single points, 2 runs (63 to 64 atoms): 877 to 1,375 s each on 32 vCPUs (AMD EPYC).", "basin hopping on the learned potentials PET-MAD-XS and PET-MAD-S (1.6), 2 runs (65 atoms): 472 to 747 s each on 16 vCPUs (AMD EPYC, Intel Xeon).", "r²SCAN+rVV10 relaxations of a coverage's candidates in our DFT code, with other functionals' single points (65 atoms): 5,244 s on 32 vCPUs (Intel Xeon).", "relaxations with a learned potential, and not DFT (65 atoms): 1 s on one shared H100."]}